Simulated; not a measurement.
{"formula": "SrSb2O6", "space_group": "P6_3/mcm", "property": "band gap under pressure", "method": {"name": "r²SCAN, from cells of slightly less and more volume with the shape and atoms relaxed, at 0 K", "program": "dft", "known_error": "In our tests of r²SCAN on nine mostly stiff crystals without moments, the gap's dE/d ln V was on average 1.0 eV from the measured one and its dE/dP 7 meV per GPa, though a soft crystal's error per GPa can be many times that."}, "notes": ["The slopes leave out spin–orbit coupling, which can change them.", "The remaining notes are on the crystal's structure and ground state.", "The gap in r²SCAN is typically 20 to 30% too narrow, by our tests."], "structure": {"cell": {"a": 5.279, "c": 10.892}, "sites": [["Sr", "2a", 0, 0, 0.25], ["Sb", "4d", "1/3", "2/3", 0], ["O", "12k", 0.3763, 0, 0.1016]], "relaxed_in": "r²SCAN", "starting_structure": "a guess, made by putting other elements into another crystal's structure, and relaxing or resizing it with learned potentials"}, "values": {"gap_slope_with_pressure_meV_per_GPa": 42.6, "gap_slope_with_log_volume_eV": -3.98, "least_direct_gap_slope_with_log_volume_eV": -5.32, "hydrostatic_bulk_modulus_GPa": 93.5}, "ground_state": {"method": "r²SCAN", "program": "dft", "energy_above_hull_meV_per_atom": 0, "band_gap_eV": 3.62, "band_gap_with_spin_orbit_eV": 3.62, "magnetic_order": "none"}, "notes_on_the_results": {"notes": ["With 2% less and more volume (steps of 0.02 in ln V), and the shape and atoms relaxed, the pressure changes by +1.97 and −1.77 GPa, which is a bulk modulus of 93.5 GPa. Each 1% of volume changes a by 0.18% and c by 0.64%.", "The r²SCAN gap changes by +79 meV when squeezed and by −80 meV when stretched, so dE/d ln V is −3.98 eV and dE/dP is 42.6 meV per GPa.", "The least direct gap changes by +107 meV when squeezed and by −105 meV when stretched, so its dE/d ln V is −5.32 eV and its dE/dP is 56.9 meV per GPa."]}, "run_times": {"this_property": ["r²SCAN relaxation in a fixed cell, 5 runs (18 atoms, 196 k-points): from 8 s (1 step) to 15 s (4 steps) on 16 vCPUs (Intel Xeon), summing to 59 s.", "r²SCAN single point with band energies, 3 runs (18 atoms, bands at 28 k-points): from 19 s (75 k-points) to 23 s (50 k-points) on 4 vCPUs (Intel Xeon), summing to 61 s.", "Together these used 20 vCPU-minutes."]}}